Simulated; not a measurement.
{"formula": "NbMnCo2", "space_group": "Fm-3m", "property": "orbital make-up of the electronic states", "method": {"name": "r²SCAN, with Löwdin's projections of the states", "program": "our DFT code", "known_error": "In our tests on 61 crystals, our DFT code and VASP agreed within 0.05 eV on a centre and 1 point on a share nine times in ten, but another choice of orbitals often changes a share by 10 to 60% of itself, and typically moves a centre by 0.1 eV, or by 0.3 for an early metal's d and 0.7 for a metal's p."}, "notes": ["Our DFT code projects the states on free atoms' orbitals, made orthogonal by Löwdin's method, and our own script averages over energy, so counts and shares are approximate.", "A shell's centre is the mean energy of the middle 80% of its filled states, over all its element's atoms, and its marks are the means around their 10% and 90% points. Its count includes its share of the bonds, so a formally empty shell has one too.", "Energies are from the Fermi level, and states are counted down to −12 eV, or −17 for Nb 4d. A shell may have gaps between its marks, so its centre is a mean and needn't be a level. Weight in a distant band can pull a mark far out, and the centre too.", "Densities of states are of both spins, and are converged to about 5%, except beside narrow peaks and in dips. Those at the Fermi level are averaged over about 0.1 eV, so beside a steep edge they take in its tail.", "The rest of the states lies in shells that aren't named, such as most elements' outer s, or in no orbital, as between the atoms. Most metals' empty p shells aren't projected on, so their neighbours' counts and shares take in part of that weight.", "The remaining notes are on the crystal's structure and ground state.", "r²SCAN can give a metal moments that are too large, or that the real one lacks, and can choose the wrong order."], "structure": {"cell": {"a": 5.963}, "sites": [["Nb", "4a", 0, 0, 0], ["Mn", "4b", 0.5, 0.5, 0.5], ["Co", "8c", 0.25, 0.25, 0.25]], "relaxed_in": "r²SCAN", "starting_structure": "a calculated one from the Alexandria database"}, "values": {"filled_shells": {"Nb 4d": {"electrons_per_atom": 4.5, "centre_eV": -2.79, "lower_mark_eV": -4.8, "upper_mark_eV": -0.6}, "Mn 3d": {"electrons_per_atom": 5.6, "centre_eV": -2.63, "lower_mark_eV": -4.4, "upper_mark_eV": -1.1}, "Co 3d": {"electrons_per_atom": 7.8, "centre_eV": -2.35, "lower_mark_eV": -4.1, "upper_mark_eV": -1.1}}, "states_at_the_fermi_level_per_eV_per_atom": 0.48, "mean_states_per_eV_per_atom_in_ranges_from_the_fermi_level": {"−1.5 to 0 eV": 1.11, "−0.3 to 0 eV": 0.52, "0 to 0.3 eV": 0.46, "0 to 1.5 eV": 0.48}, "shares_at_the_fermi_level_percent": {"Nb 4d": 50, "Co 3d": 21, "Mn 3d": 8, "the rest": 21}, "states_at_the_fermi_level_per_eV_per_atom_of_its_element": {"Nb 4d": 0.96, "Mn 3d": 0.15, "Co 3d": 0.2}}, "ground_state": {"method": "r²SCAN", "program": "our DFT code", "energy_above_hull_meV_per_atom": 0, "magnetic_order": "ferromagnetic"}, "notes_on_the_results": {"notes": ["Within 1.5 eV of the Fermi level the density of states, per eV and atom and averaged over about 0.1 eV, is highest (2.20) at −1.20 eV. Within 1.5 eV of the Fermi level it is lowest (0.29) at +0.55 eV."]}, "run_times": {"this_property": ["Our DFT code, r²SCAN single point with density of states (4 atoms, 10×10×10 k-mesh, 19×19×19 k-mesh for the density of states, spin-polarised): 27 s on 4 vCPUs (AMD EPYC)."]}}